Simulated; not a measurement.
{"formula": "C16H18ClNO", "space_group": "P-1", "property": "orbital make-up of the electronic states", "method": {"name": "r²SCAN+rVV10, with Löwdin's projections of the states", "program": "our DFT code", "known_error": "In our tests on 61 crystals, our DFT code and VASP agreed within 0.05 eV on a centre and 1 point on a share nine times in ten, but another choice of orbitals often changes a share by 10 to 60% of itself, and typically moves a centre by 0.1 eV, or by 0.3 for an early metal's d and 0.7 for a metal's p."}, "notes": ["Our DFT code projects the states on free atoms' orbitals, made orthogonal by Löwdin's method, and our own script averages over energy, so counts and shares are approximate.", "A shell's centre is the mean energy of the middle 80% of its filled states, over all its element's atoms, and its marks are the means around their 10% and 90% points. Its count includes its share of the bonds, so a formally empty shell has one too.", "Energies are from the valence-band top, and states are counted down to −12 eV. A shell may have gaps between its marks, so its centre is a mean and needn't be a level. Weight in a distant band can pull a mark far out, and the centre too.", "The shares of the highest filled and the lowest empty state are means over any states that are degenerate with them. Those within 0.3 eV can differ, since a flatter band nearby can outweigh that state.", "The rest of the states lies in shells that aren't named, such as most elements' outer s, or in no orbital, as between the atoms.", "The remaining notes are on the crystal's structure and ground state.", "In a crystal of molecules, the gap in r²SCAN+rVV10 was typically 35 to 45% narrower than by G₀W₀ in our tests."], "caution": "Some of these results are doubtful; see the notes after them.", "values": {"filled_shells": {"C 2p": {"electrons_per_atom": 2.9, "centre_eV": -4.52, "lower_mark_eV": -9.1, "upper_mark_eV": -1.2}, "H 1s": {"electrons_per_atom": 0.7, "centre_eV": -5.04, "lower_mark_eV": -9.8, "upper_mark_eV": -1.9}, "O 2p": {"electrons_per_atom": 4.7, "centre_eV": -3.25, "lower_mark_eV": -6.7, "upper_mark_eV": -0.8}, "N 2p": {"electrons_per_atom": 3.8, "centre_eV": -4.89, "lower_mark_eV": -10.8, "upper_mark_eV": -0.7}, "Cl 3p": {"electrons_per_atom": 5.1, "centre_eV": -3.2, "lower_mark_eV": -6.5, "upper_mark_eV": -1.5}}, "shares_within_0.3_eV_of_the_valence_band_top_percent": {"C 2p": 84, "N 2p": 10, "Cl 3p": 5, "the rest": 1}, "shares_within_0.3_eV_of_the_conduction_band_bottom_percent": {"C 2p": 80, "N 2p": 7, "O 2p": 6, "Cl 3p": 2, "H 1s": 1, "the rest": 4}, "shares_of_the_highest_filled_state_percent": {"C 2p": 85, "N 2p": 8, "Cl 3p": 6, "the rest": 1}, "shares_of_the_lowest_empty_state_percent": {"C 2p": 79, "N 2p": 8, "O 2p": 5, "Cl 3p": 3, "H 1s": 1, "the rest": 5}}, "structure": {"cell": {"a": 8.439, "b": 9.134, "c": 9.644, "alpha": 105.24, "beta": 105.01, "gamma": 102.03}, "sites": [["C", "2i", -0.0101, 0.0452, 0.2362], ["C", "2i", 0.019, 0.3242, 0.2809], ["C", "2i", 0.0499, 0.9077, 0.1862], ["C", "2i", 0.0721, 0.1923, 0.2295], ["C", "2i", 0.1175, 0.6873, 0.6628], ["C", "2i", 0.1482, 0.9655, 0.7081], ["C", "2i", 0.2019, 0.8334, 0.6592], ["C", "2i", 0.18, 0.8964, 0.1328], ["C", "2i", 0.2516, 0.7585, 0.0853], ["C", "2i", 0.3137, 0.9948, 0.0897], ["C", "2i", 0.3312, 0.6893, 0.2039], ["C", "2i", 0.3769, 0.36, 0.5866], ["C", "2i", 0.4418, 0.5927, 0.1445], ["C", "2i", 0.4338, 0.8135, 0.3605], ["C", "2i", 0.487, 0.2631, 0.527], ["C", "2i", 0.4789, 0.4836, 0.7432], ["H", "2i", 0.0856, 0.4378, 0.2777], ["H", "2i", 0.1577, 0.5833, 0.6226], ["H", "2i", 0.2145, 0.0784, 0.7041], ["H", "2i", 0.1778, 0.2031, 0.1847], ["H", "2i", 0.1623, 0.6626, -0.0178], ["H", "2i", 0.3107, 0.8448, 0.6188], ["H", "2i", 0.2241, 0.6075, 0.2155], ["H", "2i", 0.2639, 0.2798, 0.5922], ["H", "2i", 0.3274, 0.4174, 0.5058], ["H", "2i", 0.3642, 0.5017, 0.0345], ["H", "2i", 0.3511, 0.8782, 0.4032], ["H", "2i", 0.4109, 0.1724, 0.4161], ["H", "2i", 0.3979, 0.5493, 0.7878], ["H", "2i", 0.419, 0.4275, 0.2666], ["H", "2i", 0.4096, 0.658, 0.4919], ["H", "2i", 0.467, 0.8564, -0.0012], ["H", "2i", 0.4642, 0.0988, 0.6508], ["H", "2i", 0.4555, 0.3283, 0.8753], ["O", "2i", 0.3564, 0.13, 0.086], ["N", "2i", 0.3762, 0.8705, 0.0502], ["Cl", "2i", 0.0618, 0.2701, 0.7998]], "relaxed_in": "r²SCAN+rVV10", "starting_structure": "a measured one from the Crystallography Open Database"}, "ground_state": {"method": "r²SCAN+rVV10", "program": "our DFT code", "energy_above_hull_meV_per_atom": 195, "magnetic_order": "none"}, "notes_on_the_results": {"notes": ["What a shell has below the lowest energy that is counted, as in the 2s bands of N, O and F, is left out, so its count can be short. That limit may run through a band here, so the marks and centres of N 2p may depend on it.", "The remaining notes are on the crystal's structure and ground state.", "Its volume ends 8% smaller than in the measured structure from which it began. The calculation leaves out thermal and zero-point expansion."]}, "run_times": {"this_property": ["Our DFT code, r²SCAN+rVV10 single point with density of states (74 atoms, 36 k-points, 7×7×7 k-mesh for the density of states): 4.3 min on 16 vCPUs (Intel Xeon)."]}}